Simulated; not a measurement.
{"formula": "YMnSi", "space_group": "P4/nmm", "property": "surface energy and work function", "of": {"face": "(0 0 1)", "termination": "Y, with Si at 0.90 Å beneath it as cut"}, "method": {"name": "r²SCAN on a slab", "program": "dft", "known_error": "In our r²SCAN tests on four faces of Fe and Ni, work functions were 0.25 to 1.0 eV too low, and Fe's mean surface energy matched measurement; other magnets' are untested."}, "notes": ["The slab was started in the crystal's magnetic order, and no other was tried at the face.", "The surface stress is rough: in our test on one face of a metal, it went from 0.8 to 1.9 N/m with the mesh and the thickness.", "The moments are sizes, for each element's outermost atoms, however deep those lie. Each is within a sphere whose radius is about 0.4 of its atom's shortest bond, so a change in that bond at the face changes the value by that alone.", "The cut breaks 24.7 Y–Y (3.60 Å) and 12.3 Y–Si (3.11 Å) bonds per nm², for the two new faces together.", "The slab is bare and stoichiometric. A learned potential (PET-OMat) chose its cut and starting positions, from which r²SCAN relaxed it. A reconstruction may have been missed, and no other thickness was tried.", "The remaining notes are on the crystal's structure and ground state.", "r²SCAN can give a metal moments that are too large, or that the real one lacks, and can choose the wrong order.", "r²SCAN's large moments on Mn made several metals' volumes over 5% too large in our tests."], "structure": {"origin_choice": 2, "cell": {"a": 4.025, "c": 7.154}, "sites": [["Y", "2c", 0.25, 0.25, 0.3459], ["Mn", "2a", 0.75, 0.25, 0], ["Si", "2c", 0.25, 0.25, 0.78]], "relaxed_in": "r²SCAN", "starting_structure": "a calculated one from the Materials Project", "slab": {"atoms": 12, "thickness_A": 14.3, "surface_cell": {"a": 4.03, "b": 4.03, "gamma": 90.0}}}, "values": {"surface_energy_J_per_m2": 1.06, "work_function_eV": 2.68, "tensile_surface_stress_averaged_over_directions_N_per_m": 1.4, "outer_atoms_move_out_from_slab_middle_A": {"Y": -0.16}, "moment_within_spheres_of_topmost_atoms_μB": {"Mn": 3.42}, "their_moment_within_spheres_in_the_crystal_μB": {"Mn": 3.59}}, "ground_state": {"method": "r²SCAN", "program": "dft", "energy_above_hull_meV_per_atom": 0, "magnetic_order": "antiferromagnetic"}, "run_times": {"this_property": ["The learned potential PET-OMat, first guess at the structure, which DFT may not use (6 atoms): 8 s on 4 vCPUs (Intel Xeon).", "The learned potential PET-OMat, screening and relaxations of candidate slabs, 3 runs (at most 96 atoms): from 27 s (1 face) to 63 s (12 faces) on 16 vCPUs (Intel Xeon), summing to 2.0 min.", "r²SCAN relaxation in a fixed cell, 3 runs (spin-polarised, cell with vacuum): from 16 s (12 atoms, 81 k-points, 5 steps) to 2.9 min (30 atoms, 27 k-points, 6 steps) on 16 vCPUs (AMD EPYC), summing to 5.5 min.", "r²SCAN single point, 6 runs (spin-polarised): from 17 s (12 atoms, 196 k-points, cell with vacuum) to 4.0 min (30 atoms, 56 k-points, cell with vacuum) on 16 vCPUs (AMD EPYC), summing to 8.6 min.", "Together these used 4.3 vCPU-hours.", "These runs were for 3 cuts of its faces together."]}}